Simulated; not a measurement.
{"formula": "Sn2P2Se6", "space_group": "P2_1/c", "property": "the gap and the moments in a hybrid functional", "method": {"name": "a hybrid functional, starting from the crystal as relaxed in r²SCAN+rVV10", "program": "dft", "settings": {"hybrid": "r2SCANh"}, "run_in": "r²SCANh", "as_run": ["The DFT code calculated the crystal as relaxed in r²SCAN+rVV10, with no atom moved, in r²SCANh, which has 10% exact exchange at every range, with the rest of exchange and correlation from r²SCAN."], "in_general": "Bands and any moments are made self-consistent in the hybrid from the ground state's magnetic order, with atoms held and without spin–orbit coupling. The less a crystal screens, the more exact exchange it needs. In our tests against 125 nonmagnetic solids' measured gaps, HSE06 was mostly nearer where PBE0 gave under 5 eV, which averaged 0.5 too wide. PBE0 was nearer above. Beyond 6.5 eV both fell short. The DFT code gives the levels and the moments, and our own scripts find the band edges among them."}, "notes": ["The DFT code calculated the crystal as relaxed in r²SCAN+rVV10, with no atom moved, in r²SCANh, which has 10% exact exchange at every range, with the rest of exchange and correlation from r²SCAN."], "values": {"band_gap_by_r²SCANh_in_eV": 1.82}, "structure": {"cell": {"a": 6.852, "b": 7.673, "c": 11.909, "beta": 124.36}, "sites": [["Sn", "4e", 0.2482, 0.128, 0.2891], ["P", "4e", 0.1224, 0.6062, 0.0673], ["Se", "4e", 0.1048, 0.1881, 0.9412], ["Se", "4e", 0.2912, 0.6985, 0.9646], ["Se", "4e", 0.3783, 0.0065, 0.7669]], "relaxed_in": "r²SCAN+rVV10", "starting_structure": "a measured one from the Crystallography Open Database"}, "notes_on_the_results": {"notes": ["Band gap (r²SCANh): 1.82 eV, indirect, from a point near k = (0, 0.3, 0) to a point near k = (0.42, 0.03, −0.76). The least direct gap is 1.98 eV, at a point near k = (0.43, 0.02, −0.7). r²SCAN+rVV10's own gap is 1.36 eV, and its least direct gap is 1.50 eV. Here k is in the reciprocal axes of the conventional cell."]}, "run_times": {"this_calculation": ["r²SCANh single point with band energies (20 atoms, 36 k-points, bands at 12 k-points): 57 s on 32 vCPUs (AMD EPYC)."]}}